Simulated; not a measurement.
{"formula": "C12H19Ga", "space_group": "P-1", "property": "orbital make-up of the electronic states", "method": {"name": "r²SCAN+rVV10, with Löwdin's projections of the states", "program": "our DFT code", "known_error": "In our tests on 61 crystals, our DFT code and VASP agreed within 0.05 eV on a centre and 1 point on a share nine times in ten, but another choice of orbitals often changes a share by 10 to 60% of itself, and typically moves a centre by 0.1 eV, or by 0.3 for an early metal's d and 0.7 for a metal's p."}, "notes": ["Our DFT code projects the states on free atoms' orbitals, made orthogonal by Löwdin's method, and our own script averages over energy, so counts and shares are approximate.", "A shell's centre is the mean energy of the middle 80% of its filled states, over all its element's atoms, and its marks are the means around their 10% and 90% points. Its count includes its share of the bonds, so a formally empty shell has one too.", "Energies are from the valence-band top, and states are counted down to −12 eV, or −17 for Ga 4s, Ga 4p and C 2p. A shell may have gaps between its marks, so its centre is a mean and needn't be a level. Weight in a distant band can pull a mark far out, and the centre too.", "The shares of the highest filled and the lowest empty state are means over any states that are degenerate with them. Those within 0.3 eV can differ, since a flatter band nearby can outweigh that state.", "The rest of the states lies in shells that aren't named, such as most elements' outer s, or in no orbital, as between the atoms.", "The remaining notes are on the crystal's structure and ground state.", "In a crystal of molecules, the gap in r²SCAN+rVV10 was typically 35 to 45% narrower than by G₀W₀ in our tests."], "structure": {"cell": {"a": 6.508, "b": 6.883, "c": 12.491, "alpha": 87.48, "beta": 89.37, "gamma": 82.44}, "sites": [["Ga", "2i", 0.0819, 0.2541, 0.3933], ["C", "2i", 0.0015, 0.8619, 0.2719], ["C", "2i", 0.0299, 0.747, 0.4593], ["C", "2i", 0.0781, 0.143, 0.6243], ["C", "2i", 0.1125, 0.6465, 0.7209], ["C", "2i", 0.1423, 0.6441, 0.0637], ["C", "2i", 0.1936, 0.7577, 0.246], ["C", "2i", 0.2206, 0.6413, 0.4325], ["C", "2i", 0.252, 0.9754, 0.0844], ["C", "2i", 0.2732, 0.7633, 0.1307], ["C", "2i", 0.3015, 0.6461, 0.3285], ["C", "2i", 0.3742, 0.1471, 0.377], ["C", "2i", 0.5005, 0.6751, 0.1218], ["H", "2i", 0.0226, 0.3008, 0.9312], ["H", "2i", 0.0495, 0.6808, 0.8001], ["H", "2i", 0.0892, 0.0516, 0.79], ["H", "2i", 0.092, 0.046, 0.0849], ["H", "2i", 0.149, 0.4873, 0.7183], ["H", "2i", 0.1623, 0.4903, 0.092], ["H", "2i", 0.1898, 0.6505, 0.9795], ["H", "2i", 0.2289, 0.0602, 0.6087], ["H", "2i", 0.2566, 0.7105, 0.7099], ["H", "2i", 0.3114, 0.5542, 0.4946], ["H", "2i", 0.3062, 0.9766, 0.0012], ["H", "2i", 0.3451, 0.0642, 0.1296], ["H", "2i", 0.3929, -0.011, 0.395], ["H", "2i", 0.4303, 0.1721, 0.2955], ["H", "2i", 0.3998, 0.2489, 0.8291], ["H", "2i", 0.4513, 0.5629, 0.3128], ["H", "2i", 0.4714, 0.212, 0.4326], ["H", "2i", 0.4481, 0.3125, 0.9614], ["H", "2i", 0.4753, 0.4803, 0.8533]], "relaxed_in": "r²SCAN+rVV10", "starting_structure": "a measured one from the Crystallography Open Database"}, "values": {"filled_shells": {"Ga 4s": {"electrons_per_atom": 0.9, "centre_eV": -4.93, "lower_mark_eV": -11.1, "upper_mark_eV": -3.0}, "Ga 4p": {"electrons_per_atom": 1.3, "centre_eV": -2.93, "lower_mark_eV": null, "upper_mark_eV": -0.3}, "C 2p": {"electrons_per_atom": 3.3, "centre_eV": -4.01, "lower_mark_eV": -9.6, "upper_mark_eV": -0.6}, "H 1s": {"electrons_per_atom": 0.7, "centre_eV": -5.0, "lower_mark_eV": -11.0, "upper_mark_eV": -2.4}}, "shares_within_0.3_eV_of_the_valence_band_top_percent": {"C 2p": 83, "Ga 4p": 8, "H 1s": 4, "the rest": 4}, "shares_within_0.3_eV_of_the_conduction_band_bottom_percent": {"C 2p": 70, "Ga 4p": 23, "H 1s": 2, "the rest": 5}, "shares_of_the_highest_filled_state_percent": {"C 2p": 90, "Ga 4p": 5, "H 1s": 3, "the rest": 3}, "shares_of_the_lowest_empty_state_percent": {"C 2p": 58, "Ga 4p": 33, "H 1s": 4, "the rest": 5}}, "ground_state": {"method": "r²SCAN+rVV10", "program": "our DFT code", "energy_above_hull_meV_per_atom": 102, "magnetic_order": "none"}, "notes_on_the_results": {"notes": ["Part of Ga 4p lies far down, among the s bands, which pull its lower mark down to −11.9 eV, so that isn't given as a value.", "The remaining notes are on the crystal's structure and ground state.", "Its volume ends 6% smaller than in the measured structure from which it began. The calculation leaves out thermal and zero-point expansion."]}, "run_times": {"this_property": ["Our DFT code, r²SCAN+rVV10 single point with density of states (64 atoms, 48 k-points, 360-point k-mesh for the density of states): 2.2 min on 16 vCPUs (AMD EPYC)."]}}